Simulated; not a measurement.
{"formula": "Y5ZrPt6", "space_group": "Immm", "property": "orbital make-up of the electronic states", "method": {"name": "r²SCAN, with Löwdin's projections of the states", "program": "our DFT code", "known_error": "In our tests on 61 crystals, our DFT code and VASP agreed within 0.05 eV on a centre and 1 point on a share nine times in ten, but another choice of orbitals often changes a share by 10 to 60% of itself, and typically moves a centre by 0.1 eV, or by 0.3 for an early metal's d and 0.7 for a metal's p."}, "notes": ["Our DFT code projects the states on free atoms' orbitals, made orthogonal by Löwdin's method, and our own script averages over energy, so counts and shares are approximate.", "A shell's centre is the mean energy of the middle 80% of its filled states, over all its element's atoms, and its marks are the means around their 10% and 90% points. Its count includes its share of the bonds, so a formally empty shell has one too.", "Energies are from the Fermi level, and states are counted down to −12 eV, or −17 for Y 4d and Zr 4d. A shell may have gaps between its marks, so its centre is a mean and needn't be a level. Weight in a distant band can pull a mark far out, and the centre too.", "Densities of states are of both spins, and are converged to about 5%, except beside narrow peaks and in dips. Those at the Fermi level are averaged over about 0.1 eV, so beside a steep edge they take in its tail.", "The rest of the states lies in shells that aren't named, such as most elements' outer s, or in no orbital, as between the atoms. Most metals' empty p shells aren't projected on, so their neighbours' counts and shares take in part of that weight.", "The d shell of Y is wide enough to take in part of the neighbours' states, so its weight in the filled states and at the Fermi level can be too high.", "These states are calculated without spin–orbit coupling, which would split Pt 5d."], "values": {"filled_shells": {"Y 4d": {"electrons_per_atom": 2.0, "centre_eV": -3.02, "lower_mark_eV": -5.2, "upper_mark_eV": -0.4}, "Zr 4d": {"electrons_per_atom": 2.9, "centre_eV": -3.3, "lower_mark_eV": -5.3, "upper_mark_eV": -0.4}, "Pt 5d": {"electrons_per_atom": 9.0, "centre_eV": -3.59, "lower_mark_eV": -4.7, "upper_mark_eV": -2.2}}, "states_at_the_fermi_level_per_eV_per_atom": 0.62, "mean_states_per_eV_per_atom_in_ranges_from_the_fermi_level": {"−1.5 to 0 eV": 0.41, "−0.3 to 0 eV": 0.53, "0 to 0.3 eV": 0.61, "0 to 1.5 eV": 0.8}, "shares_at_the_fermi_level_percent": {"Y 4d": 43, "Pt 5d": 19, "Zr 4d": 10, "the rest": 27}, "states_at_the_fermi_level_per_eV_per_atom_of_its_element": {"Y 4d": 0.64, "Zr 4d": 0.77, "Pt 5d": 0.24}}, "structure": {"cell": {"a": 4.85, "b": 6.936, "c": 14.85}, "sites": [["Y", "2a", 0, 0, 0], ["Y", "4i", 0, 0, 0.3282], ["Y", "4j", 0.5, 0, 0.1642], ["Zr", "2d", 0.5, 0, 0.5], ["Pt", "4h", 0, 0.2227, 0.5], ["Pt", "8l", 0, 0.264, 0.1528]], "relaxed_in": "r²SCAN", "starting_structure": "a calculated one from the Alexandria database"}, "ground_state": {"method": "r²SCAN", "program": "our DFT code", "energy_above_hull_meV_per_atom": 98, "magnetic_order": "none"}, "notes_on_the_results": {"notes": ["Within 1.5 eV of the Fermi level the density of states, per eV and atom and averaged over about 0.1 eV, is highest (1.04) at +1.45 eV. Within 1.5 eV of the Fermi level it is lowest (0.27) at −1.25 eV."]}, "run_times": {"this_property": ["Our DFT code, r²SCAN single point with density of states (12 atoms, 8×8×8 k-mesh, 14×14×14 k-mesh for the density of states): 1.7 min on 16 vCPUs (Intel Xeon)."]}}